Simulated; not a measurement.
{"formula": "Zr2TiIr2In3", "space_group": "Amm2", "property": "orbital make-up of the electronic states", "method": {"name": "r²SCAN, with Löwdin's projections of the states", "program": "our DFT code", "known_error": "In our tests on 61 crystals, our DFT code and VASP agreed within 0.05 eV on a centre and 1 point on a share nine times in ten, but another choice of orbitals often changes a share by 10 to 60% of itself, and typically moves a centre by 0.1 eV, or by 0.3 for an early metal's d and 0.7 for a metal's p."}, "notes": ["Our DFT code projects the states on free atoms' orbitals, made orthogonal by Löwdin's method, and our own script averages over energy, so counts and shares are approximate.", "A shell's centre is the mean energy of the middle 80% of its filled states, over all its element's atoms, and its marks are the means around their 10% and 90% points. Its count includes its share of the bonds, so a formally empty shell has one too.", "Energies are from the Fermi level, and states are counted down to −12 eV, or −17 for Zr 4d, Ti 3d, In 5s and In 5p. A shell may have gaps between its marks, so its centre is a mean and needn't be a level. Weight in a distant band can pull a mark far out, and the centre too.", "Densities of states are of both spins, and are converged to about 5%, except beside narrow peaks and in dips. Those at the Fermi level are averaged over about 0.1 eV, so beside a steep edge they take in its tail.", "The rest of the states lies in shells that aren't named, such as most elements' outer s, or in no orbital, as between the atoms. Most metals' empty p shells aren't projected on, so their neighbours' counts and shares take in part of that weight.", "These states are calculated without spin–orbit coupling, which would split In 5p and Ir 5d."], "values": {"filled_shells": {"Zr 4d": {"electrons_per_atom": 3.0, "centre_eV": -2.81, "lower_mark_eV": -5.5, "upper_mark_eV": -0.6}, "Ti 3d": {"electrons_per_atom": 2.8, "centre_eV": -2.28, "lower_mark_eV": -4.8, "upper_mark_eV": -0.5}, "Ir 5d": {"electrons_per_atom": 8.0, "centre_eV": -3.36, "lower_mark_eV": -4.7, "upper_mark_eV": -1.9}, "In 5s": {"electrons_per_atom": 1.1, "centre_eV": -6.31, "lower_mark_eV": -8.8, "upper_mark_eV": -2.3}, "In 5p": {"electrons_per_atom": 2.3, "centre_eV": -3.25, "lower_mark_eV": -7.1, "upper_mark_eV": -0.7}}, "states_at_the_fermi_level_per_eV_per_atom": 0.28, "mean_states_per_eV_per_atom_in_ranges_from_the_fermi_level": {"−1.5 to 0 eV": 0.53, "−0.3 to 0 eV": 0.23, "0 to 0.3 eV": 0.47, "0 to 1.5 eV": 0.85}, "shares_at_the_fermi_level_percent": {"Zr 4d": 28, "Ir 5d": 26, "Ti 3d": 20, "In 5p": 17, "In 5s": 3, "the rest": 6}, "states_at_the_fermi_level_per_eV_per_atom_of_its_element": {"Zr 4d": 0.32, "Ti 3d": 0.45, "Ir 5d": 0.29, "In 5s": 0.022, "In 5p": 0.13}}, "structure": {"cell": {"a": 3.2, "b": 12.978, "c": 7.454}, "sites": [["Zr", "4d", 0, 0.2107, 0], ["Ti", "2a", 0, 0, 0.3672], ["Ir", "4e", 0.5, 0.1608, 0.2937], ["In", "2b", 0.5, 0, 0.0264], ["In", "4e", 0.5, 0.1139, 0.6719]], "relaxed_in": "r²SCAN", "starting_structure": "a calculated one from the Open Quantum Materials Database"}, "ground_state": {"method": "r²SCAN", "program": "our DFT code", "energy_above_hull_meV_per_atom": 22, "magnetic_order": "none"}, "notes_on_the_results": {"notes": ["Within 1.5 eV of the Fermi level the density of states, per eV and atom and averaged over about 0.1 eV, is highest (1.51) at +1.35 eV. Within 1.5 eV of the Fermi level it is lowest (0.22) at −0.15 eV."]}, "run_times": {"this_property": ["Our DFT code, r²SCAN single point with density of states (8 atoms, 396 k-points, 2,100-point k-mesh for the density of states): 39 s on 16 vCPUs (AMD EPYC)."]}}